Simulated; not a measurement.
{"formula": "IrPdP", "space_group": "P4/nmm", "property": "relaxed structure and formation energy", "method": {"name": "r²SCAN", "program": "our DFT code", "known_error": "On compounds other than oxides and halides in our tests, it missed measured formation enthalpies by 0.06 eV per atom and volumes by 1.6% on average. Its competing phases and elements may have used any of our builds. Put on one zero, their energies agreed within 0.13 meV per atom in nine of ten, but about one magnetic run in fifty ended in another state."}, "notes": ["A learned potential took the relaxation's first steps, and DFT finished it. No distortion of lower symmetry was looked for, except any that an order of spins or orbitals brings, so the crystal may be unstable against one.", "The values with spin–orbit coupling rest on a further run, with no atom moved. All the others leave it out. In our tests on six compounds, our DFT code and VASP differed by 0.01 eV per atom on average in the coupling's effect on the formation energy.", "The hull is built from a list of measured and predicted phases of these elements, in the same method. Most of those were relaxed by a learned potential and then loosely by DFT, which in a few left the potential's cell as it was.", "In our tests the cohesive energies of 22 transition metals missed by 0.4 eV per atom on average, and a compound carries its elements' errors in proportion.", "The states at the Fermi level are averaged over about 0.1 eV.", "The formation energy is relative to fcc Ir, fcc Pd (ferromagnetic in r²SCAN, unlike the real metal; the moments lower that metal by about 10 meV per Pd atom) and black P (measured enthalpies usually start from red P or else from white P, which lies higher).", "Our list of phases has no other structure of this formula, so none was compared."], "values": {"formation_energy_eV_per_atom": -0.511, "energy_above_hull_meV_per_atom": 18, "cohesive_energy_eV_per_atom": 5.38, "band_gap_eV": 0.0, "states_at_fermi_level_per_eV_per_atom": 0.16, "unenhanced_sommerfeld_coefficient_mJ_per_K2_per_mol_of_atoms": 0.38, "density_g_per_cm3": 12.3, "volume_Å3_per_atom": 14.84, "magnetic_order": "none", "formation_energy_with_spin_orbit_eV_per_atom": -0.485, "band_gap_with_spin_orbit_eV": 0.0, "states_at_fermi_level_with_spin_orbit_per_eV_per_atom": 0.17, "dimensions_of_bonding": 3, "is_polar": false, "nearest_neighbours_Å": {"Pd–P": 2.24, "Ir–P": 2.36}, "neighbours": {"Ir": "4 P at 2.36 Å, 4 Ir at 2.74 Å and 4 Pd at 3.04 Å [IrP₄ tetrahedron]", "Pd": "5 P (1 at 2.24 and 4 at 2.91 Å), 4 Pd at 3.00 Å and 4 Ir at 3.04 Å", "P": "5 Pd (1 at 2.24 and 4 at 2.91 Å) and 4 Ir at 2.36 Å"}, "lowest_mixture_of_other_formulas": [{"formula": "Ir2P", "space_group": "Fm-3m", "share_of_atoms": 0.444, "formation_energy_eV_per_atom": -0.475, "structure_is_from": "the Materials Project"}, {"formula": "Pd3P", "space_group": "Pnma", "share_of_atoms": 0.444, "formation_energy_eV_per_atom": -0.509, "structure_is_from": "the Materials Project"}, {"formula": "IrP2", "space_group": "P2_1/c", "share_of_atoms": 0.111, "formation_energy_eV_per_atom": -0.829, "structure_is_from": "the Materials Project"}], "energy_above_that_mixture_meV_per_atom": 18}, "structure": {"origin_choice": 2, "cell": {"a": 3.871, "c": 5.939}, "sites": [["Ir", "2a", 0.75, 0.25, 0], ["Pd", "2c", 0.25, 0.25, 0.3957], ["P", "2c", 0.25, 0.25, 0.7724]], "relaxed_in": "r²SCAN", "before_relaxation": {"source": "a guess, made by putting other elements into another crystal's structure, and relaxing or resizing it with learned potentials", "space_group": "P4/nmm", "origin_choice": 2, "cell": {"a": 3.871, "c": 5.964}, "sites": [["Ir", "2a", 0.75, 0.25, 0], ["Pd", "2c", 0.25, 0.25, 0.4053], ["P", "2c", 0.25, 0.25, 0.7754]]}}, "notes_on_the_results": {"notes": ["Through its 4 P, Ir shares edges with 4 Ir and 4 Pd, and corners with 4 Ir (Ir–P–Ir 110°) and 12 Pd. Through its 5 P, Pd shares edges with 4 Ir and 8 Pd, and corners with 12 Ir and 4 Pd (Pd–P–Pd 140°).", "The relaxed crystal is itself among the listed phases, one built by analogy with a form of CoPdP.", "No lower state came from starting with parallel spins.", "Its electrons could fill whole bands, but these overlap the next by at least 0.95 eV."]}, "run_times": {"relaxation_and_ground_state": ["The learned potential PET-MAD, first guess at the structure, which DFT may not use (6 atoms): 10 s on 4 vCPUs (AMD EPYC).", "Our DFT code, r²SCAN single point, 5 runs (6 atoms): from 6 s (384 k-points, light settings) to 11 s (972 k-points) on 4 vCPUs (AMD EPYC), summing to 44 s.", "Our DFT code, r²SCAN relaxation (6 atoms, 392 k-points, 6 steps): 12 s on 4 vCPUs (AMD EPYC).", "Our DFT code, r²SCAN single point with band energies (6 atoms, 490 k-points, bands at 233 k-points): 12 s on 4 vCPUs (AMD EPYC).", "Our DFT code, r²SCAN single point with density of states (6 atoms, 216 k-points, 1,728-point k-mesh for the density of states): 15 s on 4 vCPUs (AMD EPYC).", "Our DFT code, r²SCAN+SOC single point with density of states (6 atoms, 216 k-points, 1,728-point k-mesh for the density of states): 10 s on 16 vCPUs (AMD EPYC).", "Together these used 8.9 vCPU-minutes."]}}